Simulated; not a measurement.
{"formula": "Ba2Mg3H10", "space_group": "C2/m", "property": "lattice thermal conductivity", "of": {"temperature_K": 600}, "method": {"name": "the phonons' Boltzmann equation with three-phonon, four-phonon and isotope scattering, and wave-like tunnelling between branches, on forces from r²SCAN", "program": "The DFT code, phono3py 4.13 and FourPhonon 1.3, with our own scripts for the force constants", "known_error": "In our test of r²SCAN near 300 K on 7 crystals with such strongly damped phonons, it was typically a factor of 1.4 from the measured value, and mostly too low. None of those was a metal or a magnet, or held hydrogen."}, "notes": ["The crystal is taken as perfectly ordered, and any mixing of its elements on one kind of site, as in a solid solution, would usually lower the conductivity, and greatly if their masses differ widely.", "The conductivity is a mean over directions, for the perfect lattice as it is at 0 K, whether or not that survives to this temperature.", "The force constants were fitted to the forces in 70 randomly displaced supercells, with Born charges found by perturbation theory with r²SCAN.", "The strongest bonds set the cubic forces' share, which says little of a loosely held atom.", "The carriers' medians are weighted by the heat that each mode carries, and that of the free path needn't be the product of the other two. These medians follow whichever modes still carry the heat, so more scattering can raise them.", "Branches are counted from the lowest at each wavevector.", "The phonons' mesh has 210 wavevectors, and a listed mode's share of the heat is that of all its equivalent wavevectors together. The modes nearest Γ also stand for the longer waves that the mesh misses, so their shares, and those of the lowest frequencies, depend on the mesh.", "Tunnelling between branches is in the conductivity, and is left out of the shares of the heat and of the medians.", "Hydrogen's zero-point motion is large, and its effect on the force constants is left out. In our test, r²SCAN gave LiH 1.5 times its measured conductivity, and NaH 3 times a pressed pellet's.", "An element's sites are numbered in the order in which the structure lists them.", "Wavevectors q are in the reciprocal axes of the conventional cell.", "The remaining notes are on the crystal's structure and ground state.", "The gap in r²SCAN is typically 20 to 30% too narrow, by our tests."], "caution": "Some of these results are doubtful; see the notes after them.", "structure": {"cell": {"a": 17.936, "b": 5.835, "c": 7.836, "beta": 111.92}, "sites": [["Ba", "4i", 0.1149, 0, 0.7238], ["Ba", "4i", 0.215, 0, 0.3064], ["Mg", "4g", 0, 0.2457, 0], ["Mg", "4i", 0.3266, 0, 0.988], ["Mg", "4i", 0.4268, 0, 0.5547], ["H", "4e", 0.25, 0.25, 0], ["H", "4h", 0, 0.2811, 0.5], ["H", "4i", 0.0226, 0, 0.1804], ["H", "4i", 0.2671, 0, 0.7265], ["H", "4i", 0.3651, 0, 0.2552], ["H", "4i", 0.4771, 0, 0.8231], ["H", "8j", 0.1097, 0.2405, 0.0177], ["H", "8j", 0.1502, 0.2639, 0.4847]], "relaxed_in": "r²SCAN", "starting_structure": "a calculated one from the Materials Project"}, "values": {"conductivity_W_per_m_K": 2.2, "conductivity_by_axis_W_per_m_K": {"a": 2.1, "b": 2.8, "c": 1.8}, "isotopically_pure_conductivity_W_per_m_K": 2.3, "conductivity_in_100_nm_grains_W_per_m_K": 1.9, "conductivity_by_axis_within_one_100_nm_grain_W_per_m_K": {"a": 1.7, "b": 2.5, "c": 1.5}, "frequency_below_which_heat_is_carried_in_100_nm_grains_cm-1": {"50%": 53, "90%": 352}, "percent_of_heat_by_the_lowest_three_branches_in_100_nm_grains": 64, "lattice_thermal_diffusivity_mm2_per_s": 0.87, "isochoric_heat_capacity_MJ_per_m3_K": 2.55, "heat_carriers": {"median_free_path_nm": 22, "median_speed_km_per_s": 2.8, "median_lifetime_ps": 7.8, "percent_of_heat_capacity_that_carries_half_the_heat": 0.5}, "frequency_below_which_heat_is_carried_cm-1": {"50%": 46, "90%": 295}, "percent_of_heat_by_frequency_cm-1": {"0 to 50": 54, "50 to 100": 23, "100 to 150": 4, "150 to 200": 5, "200 to 250": 3, "250 to 300": 2, "300 to 350": 2, "350 to 400": 3, "400 to 450": 0, "over 450": 5}, "percent_of_heat_by_branch": {"1": 24, "2": 25, "3": 24, "4": 1, "5": 0, "6": 0, "7 to 90": 26}, "modes_that_carry_the_most_heat": [{"branch": 3, "at": "q = (1/3, 0, 0)", "equivalent_wavevectors": 2, "frequency_cm-1": 32, "speed_km_per_s": 4.5, "lifetime_ps": 30, "percent_of_heat": 5.8}, {"branch": 3, "at": "q = (0, 1/7, 0)", "equivalent_wavevectors": 2, "frequency_cm-1": 41, "speed_km_per_s": 4.5, "lifetime_ps": 12, "percent_of_heat": 3.1}, {"branch": 3, "at": "q = (1/3, 1/7, 0)", "equivalent_wavevectors": 4, "frequency_cm-1": 51, "speed_km_per_s": 4.0, "lifetime_ps": 8.6, "percent_of_heat": 2.9}, {"branch": 2, "at": "q = (1/3, 0, 0)", "equivalent_wavevectors": 2, "frequency_cm-1": 22, "speed_km_per_s": 3.1, "lifetime_ps": 31, "percent_of_heat": 2.9}, {"branch": 3, "at": "q = (1/3, 0, −1/5)", "equivalent_wavevectors": 2, "frequency_cm-1": 43, "speed_km_per_s": 4.4, "lifetime_ps": 11, "percent_of_heat": 2.7}, {"branch": 2, "at": "q = (1/3, 1/7, 0)", "equivalent_wavevectors": 4, "frequency_cm-1": 34, "speed_km_per_s": 3.0, "lifetime_ps": 13, "percent_of_heat": 2.5}, {"branch": 3, "at": "q = (0, 1/7, 1/5)", "equivalent_wavevectors": 4, "frequency_cm-1": 60, "speed_km_per_s": 3.9, "lifetime_ps": 7.7, "percent_of_heat": 2.4}, {"branch": 1, "at": "q = (1/3, 0, 0)", "equivalent_wavevectors": 2, "frequency_cm-1": 20, "speed_km_per_s": 3.0, "lifetime_ps": 25, "percent_of_heat": 2.2}], "heat_capacity_weighted_anharmonic_linewidth_percent_of_frequency": 7.5, "cubic_forces_at_classical_thermal_displacements_percent_of_harmonic": 29, "four_phonon_percent_of_heat_carrying_phonons_scattering": 13, "tunnelling_percent_of_conductivity": 30}, "ground_state": {"method": "r²SCAN", "program": "dft", "energy_above_hull_meV_per_atom": 0, "magnetic_order": "none"}, "notes_on_the_results": {"notes": ["The conductivity would be 13% higher without four-phonon scattering, and unchanged in the relaxation-time approximation.", "Our own correction for the longest sound waves, which phono3py's mesh samples poorly, gives 13% of the conductivity.", "The grains' walls are taken to scatter every phonon. The conductivity in grains includes 0.66 W/(m K) of tunnelling, which was calculated again with the walls' scattering added to the modes' widths. The values by axis within one grain include tunnelling.", "Tunnelling isn't calculated again for the mean values without four-phonon scattering and with one isotope of each element, but is held at 0.66 W/(m K).", "By the fitted force constants, the lowest optical mode at Γ is 74 cm⁻¹, with 97% of its kinetic energy on Ba (72% on Ba2 and 25% on Ba1); and the lowest mode of the waves that double the cell, at q = (1, 0, 1/2), is 37 cm⁻¹, with 87% of its kinetic energy on Ba (56% on Ba1 and 31% on Ba2) and 11% on Mg. Under 40 cm⁻¹ the fit can be off by tens of cm⁻¹, and can hide a weak instability. A mode can be low because its atoms are heavy, so these shares needn't show which atom is held most loosely.", "At 600 K its phonons are strongly damped. Heat then also shifts their frequencies, which is left out, and can change the value by a third or more.", "A separate calculation of its harmonic spectrum, by frozen waves, found no imaginary mode at its own wavevectors."]}, "run_times": {"this_property": ["Drawing of randomly displaced supercells: 4 s on 4 vCPUs (AMD EPYC).", "r²SCAN single point, 74 runs: from 7 s (120 atoms, 4 k-points) to 28 s (150 atoms, 9 k-points) on 16 vCPUs, summing to 18 min.", "r²SCAN DFPT permittivity and Born charges with their ground state (30 atoms, 24 k-points, further k-points of its own for the field's response): 23 s on 16 vCPUs (AMD EPYC).", "phono3py and FourPhonon, phonon Boltzmann transport with three-phonon scattering and randomly sampled four-phonon processes, after a fit of force constants to given forces (30 atoms, 210 three-phonon q-points): 17 min on 16 vCPUs (Intel Xeon).", "Together these used 9.5 vCPU-hours."]}}